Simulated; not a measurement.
{"step": "RuO(acac)* → Ru(acac)* + O*", "abbreviations": {"acac": "acetylacetonate, C5H7O2"}, "face": "Ru(0001)", "about": "Part of a network of reactions for the thermal atomic layer deposition of Ru on itself. The slab was cut from the crystal at rev-vdW-DF2's lattice (a = 2.711, c = 4.276 Å), and is 6.4 Å thick, with its lowest 50% of atoms held. In rev-vdW-DF2's tests of this slab with Cl, CO and an adatom, a finer k-mesh than the energies' moved an energy of adsorption by up to 0.01 eV (0.5%), a wider cell (where the site was the same) by 0.01 eV (0.6%), and more held layers by 0.07 eV (3.3%), where the percentages are of those energies' mean size.", "method": "Plane-wave PAW DFT in our DFT code. rev-vdW-DF2 made the structures and vibrations, from starts that learned potentials proposed, and r²SCAN+rVV10, optB88-vdW and RPBE are single points on those structures. optB88-vdW is close kin to rev-vdW-DF2, so their agreement shows little, and RPBE has no dispersion, so it binds large fragments too weakly. A star marks what is adsorbed. Each fragment is alone in its cell on a clean face, where a film that grows is crowded and rough. Energies are electronic, with no zero-point energy unless they say so. The slab is Ru64, with its lowest 32 atoms held, in a cell of 1.02 nm² by 27.5 Å, with a dipole correction. Its k-mesh is 2×2 shifted for structures and 3×3 shifted for energies, which are extrapolated from a Gaussian smearing of 0.2 eV. Each energy had a search for lower electronic states. rev-vdW-DF2's also tested for a magnet, and the other methods have spin only where it found one. Wavenumbers are with the slab held still, so by the reduced mass the stretch of a bond to one of its atoms is too low, by up to about half where that atom is much the lighter. Reactants and products are each at their lowest found, and apart, from runs that aren't among those timed here. Atoms count as bonded within 1.22 times the sum of their covalent radii plus 0.1 Å, and hollows of different stacking aren't told apart.", "search": "The learned potential PET-MAD began 18 scans and 40 guesses with the bonds half made, and refined the lowest, which it also tried at 24 other places. Another learned potential climbed from 32 copies of the lowest tops. DFT tried 3 of the lowest paths, and a lower one may exist. Moves between sites and conformers are taken to be faster than the step. One calculator jumped between all these structures, which is the likely cause of any warning on its trajectory's energy.", "known_errors": ["Against 15 barriers of small molecules on Ru, Rh, Ir and NiAl, derived from measurements (three are those of functionals that match molecular beams, one of them RPBE), the mean absolute error was 0.41 eV (46% of the mean size) in rev-vdW-DF2, 0.50 (55%) in r²SCAN+rVV10, 0.35 (39%) in optB88-vdW and 0.16 (18%) in RPBE. On average rev-vdW-DF2 put the 7 from the gas 0.56 eV (77%) too low, the 5 splittings on the surface 0.29 eV (31%) too low and the 3 recombinations 0.28 eV (22%) too high. In rev-vdW-DF2, 29 differences between them of over 0.2 eV (0.87 on average) were 58% off, and 86% had the right sign. So rev-vdW-DF2 missed our pass mark (0.2 eV and 25%, with differences under 50% off and 85% right in sign). RPBE met it. Trends between faces are barely tested. No measured case had a halogen, a precursor or a large ligand, or was on Mo or a silicide.", "In all 26 whole reactions that were checked against tabulated enthalpies (of metal halides, carbonyls and RuO₄), all four methods put the way from the gaseous precursor to the film too far uphill, by a mean 1.6 to 1.9 eV a molecule (47% to 57% of the mean size). Their spread doesn't show this error, and how it's shared among the steps is unknown.", "A random 162 steps were searched again on PET-MAD alone, about three times as hard and from another seed. In rev-vdW-DF2 its top was over 0.1 eV lower (about 14% of a typical barrier) in 24, and that much higher in 11. Only 10 of the lower ones were converged saddles that lead to the products, and those were at most 0.5 eV lower.", "As a test of the program alone, VASP made r²SCAN+rVV10 single points on the same structures for 1099 steps of smaller fragments without spin. Its barriers differed from our DFT code's by a mean 0.004 eV (0.6% of their mean size), and by at most 0.03."], "outcome": "The top is a saddle that was converged on DFT's forces, with a negative curvature along its mode. DFT relaxations from its two sides gave the structures before and after it. Those could stop at 0.05 eV/Å, so either may be a shelf and no true minimum.", "top_above_the_reactants_eV": {"rev-vdW-DF2": 0.53, "r²SCAN+rVV10": 0.63, "optB88-vdW": 0.43, "RPBE": -0.2, "range": "0.83 eV, 185% of their mean size (0.20 eV without RPBE)"}, "reaction_energy_eV": {"rev-vdW-DF2": -0.23, "r²SCAN+rVV10": -0.2, "optB88-vdW": -0.33, "RPBE": -0.92, "range": "0.72 eV, 171% of their mean size (0.13 eV without RPBE)", "signs": "agree"}, "rates": {"about": "By transition-state theory, at kT/h over the highest in free energy of the top and the two sides, with no tunnelling, diffusion or count of equivalent paths. Where two fragments meet, a constant is per site, and is to be multiplied by both coverages. The adsorbate's atoms vibrate harmonically on a rigid slab, with imaginary modes and those under 50 cm⁻¹ raised to that, which understates the entropy of what is loosely bound.", "°C": [200, 300, 400], "forward": {"rev-vdW-DF2_zero_point_change_to_the_top_eV": 0.02, "rev-vdW-DF2_prefactor_over_the_top_at_300_°C_per_s": "1.3e+14", "log10_rate_constant_per_s": {"rev-vdW-DF2": [8.2, 9.3, 10.1], "r²SCAN+rVV10": [7.2, 8.5, 9.3], "optB88-vdW": [9.4, 10.2, 10.9], "RPBE": [13.0, 13.1, 13.1], "range": [5.8, 4.6, 3.8], "range_without_RPBE": [2.2, 1.7, 1.6]}}, "backward": {"rev-vdW-DF2_zero_point_change_to_the_top_eV": -0.01, "rev-vdW-DF2_prefactor_over_the_top_at_300_°C_per_s": "5.4e+12", "log10_rate_constant_per_s": {"rev-vdW-DF2": [4.7, 6.1, 7.1], "r²SCAN+rVV10": [4.0, 5.6, 6.6], "optB88-vdW": [4.8, 6.2, 7.2], "RPBE": [2.1, 3.8, 5.0], "range": [2.7, 2.4, 2.2], "range_without_RPBE": [0.8, 0.6, 0.6]}}}, "in_rev-vdW-DF2": {"apart": {"RuO(acac)*": "Ru to 3 Ru; C to 1 Ru (×2); O to 1 Ru; O to 2 Ru", "Ru(acac)*": "Ru to 3 Ru; O to 1 Ru", "O*": "O to 3 Ru"}, "along_the_path": {"before": {"eV_against_the_top_on_the_structures_mesh": -0.37, "parting_Ru1–O16_Å": 1.99, "bonded": "Ru to 3 Ru; O to 1 Ru; O to 2 Ru"}, "top": {"eV_against_the_top_on_the_structures_mesh": 0.0, "parting_Ru1–O16_Å": 2.54, "bonded": "Ru to 3 Ru; O to 1 Ru; O to 3 Ru"}, "after": {"eV_against_the_top_on_the_structures_mesh": -0.32, "parting_Ru1–O16_Å": 3.19, "bonded": "Ru to 3 Ru; O to 1 Ru; O to 3 Ru"}}, "at_the_top": {"bonds_to_the_slab_Å": {"Ru1–Ru(s)": [2.36, 2.56, 2.59], "O15–Ru(s)": [2.38], "O16–Ru(s)": [1.99, 2.03, 2.21]}, "own_bonds_Å": {"C2–C6": 1.5, "Ru1–O7": 1.99, "C6–O7": 1.29, "C6–C8": 1.4, "C8–C10": 1.4, "C10–C11": 1.49, "Ru1–O15": 2.1, "C10–O15": 1.3}, "bader_charge_e": -0.82, "bader_charges_e": {"Ru1": 0.61, "C2": 0.03, "C6": 0.72, "O7": -1.08, "C8": -0.03, "C10": 0.69, "C11": 0.01, "O15": -1.09, "O16": -0.89}, "work_function_eV": {"clean": 5.3, "with_it": 3.88}, "d_band_centre_of_the_bonded_atoms_when_clean_eV": -1.46, "largest_move_of_a_slab_atom_Å": 0.14, "wavenumbers_cm-1": "187i 10 37 51 94 105 112 138 149 164 182 199 227 250 286 355 414 432 472 523 588 636 662 779 921 936 999 1006 1012 1015 1182 1258 1336 1347 1350 1398 1406 1420 1426 1483 1518 2898 2938 2957 3013 3043 3054 3112", "structure_Å": "Ru1 0.00 0.00 1.90; C2 0.23 -0.34 6.18; H3 0.78 0.20 6.96; H4 -0.85 -0.21 6.33; H5 0.45 -1.42 6.25; C6 0.60 0.14 4.80; O7 -0.09 -0.40 3.85; C8 1.62 1.08 4.63; H9 2.11 1.44 5.53; C10 2.11 1.58 3.42; C11 3.28 2.52 3.41; H12 3.61 2.78 4.42; H13 3.00 3.44 2.86; H14 4.11 2.07 2.85; O15 1.63 1.28 2.25; O16 -1.42 -2.03 1.35; Ru(s) -1.64 -0.57 0.02; Ru(s) 1.23 -0.71 0.01; Ru(s) -0.27 1.78 0.04; Ru(s) 2.45 1.73 0.05; Ru(s) -2.97 -2.97 0.08; Ru(s) -0.19 -3.02 0.07"}}, "notes": ["In RPBE the top lies below the reactants or the products, so the barrier is only the rise to the higher of those."], "run_times": ["a search for a fragment's poses with the learned potential PET-MAD (80 atoms): 306 s on 16 vCPUs (AMD EPYC).", "a search for a step's saddles with the learned potential PET-MAD (80 atoms): 1,416 s on 16 vCPUs (AMD EPYC).", "rev-vdW-DF2 search for a saddle and its ends in our DFT code, with the learned potential PET-MAD choosing the steps, 2 runs (80 atoms): 381 to 921 s each on 16 vCPUs (AMD EPYC).", "rev-vdW-DF2 relaxation of a slab in our DFT code (64 atoms): 29 s on 16 vCPUs (AMD EPYC).", "rev-vdW-DF2 single point on a slab in our DFT code, with a search for lower electronic states, 3 runs (64 to 80 atoms): 17 to 301 s each on 16 vCPUs (AMD EPYC).", "r²SCAN+rVV10 single point on a slab in our DFT code, with a search for lower electronic states, 2 runs (64 to 80 atoms): 121 to 195 s each on 16 vCPUs (AMD EPYC).", "optB88-vdW single point on a slab in our DFT code, with a search for lower electronic states, 2 runs (64 to 80 atoms): 38 to 51 s each on 16 vCPUs (AMD EPYC).", "RPBE single point on a slab in our DFT code, with a search for lower electronic states, 2 runs (64 to 80 atoms): 31 to 46 s each on 16 vCPUs (AMD EPYC).", "searches for saddles and their ends with a learned potential, and not DFT (80 atoms): 17 s on one shared H100.", "rev-vdW-DF2 force constants of an adsorbate by finite differences in our DFT code, 3 runs (80 atoms): 465 to 560 s each on 16 vCPUs (AMD EPYC)."]}